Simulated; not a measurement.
{"material": "amorphous Zr₆₀Al₂₃Ni₁₇", "family": "amorphous metals", "design": {"base": "Zr", "second": "Ni", "second_percent": 17, "third": "Al", "third_percent": 23, "fourth": null, "fourth_percent": 0}, "nominal_atomic_percent": {"Al": 23.0, "Ni": 17.0, "Zr": 60.0}, "method": "The learned potential PET-MAD-S 1.6 cooled 6 melts of about 100 atoms (starting temperature 2200 to 2400 K) at 24 to 27 K/ps, with its pressure corrected to DFT's, to 45% of their starting temperature, and then to 300 K in a few ps. r²SCAN then relaxed each glass's atoms and volume at 0 K. So fast a quench leaves more disorder than a real glass has, and the composition may really crystallise or unmix. VASP then calculated the cells in r²SCAN at one k-point, without spin. A cell counts as relaxed if no force is over 0.15 eV/Å. For the moduli, our DFT code relaxed the atoms of each cell further, to a tolerance of 0.01 eV/Å, in r²SCAN at one k-point, at VASP's volume and with spin treated as in VASP. In the cells that gave moduli, atoms moved by up to 0.94 Å, so some of the moduli are of a slightly different structure from the other values'. Our DFT code then relaxed the atoms again under each of six strains, at ±1%. A cell gives no moduli if an atom then moves by over 0.15 Å. The cells that stay elastic may be stiffer than the others. A standard error from two or three cells can be far too small. One k-point is coarse for a metal, so a finer mesh could move the moduli either way. The moduli are Voigt's averages, an upper bound. Neighbours are counted within the mean of their solid-angle shells, and their means are over the atoms. The mean bond length averages each kind of bond's median. In the list of neighbours alone, the pairs of Zr with any metal are instead counted up to the first minimum in each pair's radial distribution function, pooled over our metallic glasses: 3.84 Å for Al–Zr, 3.74 Å for Ni–Zr and 4.18 Å for Zr–Zr. Those minima are broad, and cutoffs that were 0.1 Å shorter would lower the count around Zr by 3%. The longest of those pairs needn't touch. The solid-angle shells leave out a large atom's furthest neighbours, so the mean coordination number is under this list's average of 13.1, and the mean bond length is shorter than it would be over this list's pairs. Counts up to those minima weren't in the check against measurements. The formation energy is from the elements' crystals and molecules, whose runs had their own cutoff and k-meshes, with no correction.", "check_against_measurements": {"summary": "Against measurements on amorphous metals, this method's mean error, and its root-mean-square error in a change, were: density 3% high and 9% (31 cases); Young's modulus 9% low and 17% (58 cases, and 2 with no value). Over amorphous materials of all sorts, they were 1% high and 2% for 50 bond lengths, and 1% high and 13% for 53 coordination numbers. No formation energy or thermal conductivity was compared. Magnetisations were compared almost only for alloys rich in Fe, Co and Ni. The spins start parallel, so a dilute alloy can keep a moment here and really be no ferromagnet, as Co₄₅Y₅₅ did, with 0.12 T. Moduli for which DFT relaxed the atoms under strain, as here, weren't compared with measurements. In those that were, a learned potential proposed how the atoms shift, which relaxes them less fully, and so gives stiffer values. So this record's method is probably further below measured moduli, on average, than that comparison shows.", "properties": {"density": {"bar": "missed, with an error in a change of 9%, against a bar of 5.5% and 80% for predicting no change", "least_change_taken_as_resolved": "10%"}, "Young's modulus": {"bar": "unchecked", "least_change_taken_as_resolved": "22%"}}}, "density_g_per_cm3": {"mean": 6.108, "standard_error": 0.011, "cells": 6}, "youngs_modulus_gpa": {"mean": 82.49, "standard_error": 3.44, "cells": 3}, "mean_coordination": {"mean": 12.123, "standard_error": 0.065, "cells": 6}, "mean_bond_length_angstrom": {"mean": 3.006, "standard_error": 0.003, "cells": 6}, "formation_energy_ev_per_atom": {"mean": -0.265, "standard_error": 0.003, "cells": 6}, "reuss_lower_bound_on_youngs_modulus_gpa": 76.755, "neighbours": {"Al": {"Al": {"number": 1.348, "median_distance_angstrom": 2.832}, "Ni": {"number": 1.572, "median_distance_angstrom": 2.523}, "Zr": {"number": 8.558, "median_distance_angstrom": 3.004}}, "Ni": {"Al": {"number": 2.127, "median_distance_angstrom": 2.523}, "Ni": {"number": 0.902, "median_distance_angstrom": 2.642}, "Zr": {"number": 7.284, "median_distance_angstrom": 2.786}}, "Zr": {"Al": {"number": 3.281, "median_distance_angstrom": 3.004}, "Ni": {"number": 2.064, "median_distance_angstrom": 2.786}, "Zr": {"number": 9.144, "median_distance_angstrom": 3.269}}}, "notes_on_the_results": {"remarks": ["Cell 3 gave no elastic constants. An atom moved by over 0.15 Å under a strain of 1%, which doesn't count as elastic.", "Cell 5 gave no elastic constants. An atom moved by over 0.15 Å under a strain of 1%, which doesn't count as elastic.", "Cell 6 gave no elastic constants. An atom moved by over 0.15 Å under a strain of 1%, which doesn't count as elastic."]}, "run_times": ["tight r²SCAN relaxation in our DFT code, 6 runs (98 to 102 atoms): 57 to 111 s each on 16 vCPUs (AMD EPYC, Intel Xeon).", "r²SCAN relaxations in our DFT code at a strain of each sign, 29 runs (98 to 102 atoms): 62 to 284 s each on 16 vCPUs (AMD EPYC, Intel Xeon)."]}